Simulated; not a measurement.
{"formula": "NiS2", "space_group": "Pa-3", "property": "a calculation that gave no result", "of": {"calculation": "magnetocrystalline anisotropy", "settings": {"functional": "r2SCAN", "self-consistent": false}}, "method": {"name": "magnetocrystalline anisotropy, for the crystal as relaxed in r²SCAN", "program": "dft"}, "notes": ["The remaining notes are on the crystal's structure and ground state.", "r²SCAN's large moments can open a gap in a chalcogenide or pnictide of Fe, Co or Ni that is really a metal, as FeSe is, though a real gap may also be over twice as wide.", "r²SCAN can choose the wrong magnetic order, or give one to a crystal that really has none."], "caution": "The crystal's structure or ground state is in some doubt; see the notes after the results.", "structure": {"cell": {"a": 5.695}, "sites": [["Ni", "4a", 0, 0, 0], ["S", "8c", 0.3953, 0.3953, 0.3953]], "relaxed_in": "r²SCAN", "starting_structure": "a measured one from the Crystallography Open Database"}, "ground_state": {"method": "r²SCAN", "program": "dft", "energy_above_hull_meV_per_atom": 0, "magnetic_order": "antiferromagnetic"}, "notes_on_the_results": {"notes": ["The anisotropy is not settled, since the spins' response to spin–orbit coupling comes out unstable. An unstable response may be the method's fault, or the calculated collinear order may be no minimum.", "The remaining notes are on the crystal's structure and ground state.", "Learned potentials relaxed some other structures of this formula and put them higher, and DFT didn't calculate them, so one may still be lower."]}, "run_times": {"this_calculation": ["r²SCAN single point with force-theorem magnetic anisotropy, stopped by an error, 3 runs (24 atoms, 50 k-points, spin-polarised): 35 to 55 s each on 16 vCPUs (AMD EPYC), summing to 2.3 min."]}}